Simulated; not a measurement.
{"formula": "Ti3VAl2", "space_group": "P-3m1", "property": "relaxed structure and formation energy", "method": {"name": "r²SCAN", "program": "dft", "known_error": "On magnetic metals in our tests, it missed measured formation enthalpies by 0.08 eV per atom and volumes by 2% on average. Its competing phases and elements may have used any of our builds. Put on one zero, their energies agreed within 0.13 meV per atom in nine of ten, but about one magnetic run in fifty ended in another state."}, "notes": ["A learned potential took the relaxation's first steps, and DFT finished it. No distortion of lower symmetry was looked for, except any that an order of spins or orbitals brings, so the crystal may be unstable against one.", "The hull is built from a list of measured and predicted phases of these elements, in the same method. Most of those were relaxed by a learned potential and then loosely by DFT, which in a few left the potential's cell as it was.", "In our tests the cohesive energies of 22 transition metals missed by 0.4 eV per atom on average, and a compound carries its elements' errors in proportion.", "The states at the Fermi level are averaged over about 0.1 eV.", "A label such as Ti1 counts that element's sites, in the structure's order.", "The formation energy is relative to ω-Ti (lower in r²SCAN than its usual form), bcc V and fcc Al.", "Our list of phases has no other structure of this formula, so none was compared.", "r²SCAN can give a metal moments that are too large, or that the real one lacks, and can choose the wrong order."], "caution": "Some of these results are doubtful; see the notes after them.", "values": {"formation_energy_eV_per_atom": -0.34, "energy_above_hull_meV_per_atom": 1, "cohesive_energy_eV_per_atom": 4.66, "band_gap_eV": 0.0, "states_at_fermi_level_per_eV_per_atom": 0.6, "unenhanced_sommerfeld_coefficient_mJ_per_K2_per_mol_of_atoms": 1.41, "density_g_per_cm3": 4.3, "volume_Å3_per_atom": 16.0, "magnetic_order": "antiferromagnetic", "kind_of_order_is_decided_in_this_method": false, "net_moment_μB_per_formula_unit": 0.0, "dimensions_of_bonding": 3, "is_polar": false, "nearest_neighbours_Å": {"Ti–Al": 2.62, "Ti–V": 2.71}, "neighbours": {"Ti1": "2 V at 2.71 Å, 6 Al at 2.90 Å and 6 Ti at 3.01 Å", "Ti2": "5 Al (3 at 2.62, 1 at 2.67 and 1 at 2.75 Å), 3 V at 2.88 Å and 3 Ti at 3.01 Å", "V": "8 Ti (2 at 2.71 and 6 at 2.88 Å) and 6 Al at 2.99 Å", "Al": "8 Ti at 2.62 to 2.90 Å and 3 V at 2.99 Å"}, "shortest_distances_of_other_pairs_Å": {"Al–Al": 3.62}, "lowest_mixture_of_other_formulas": [{"formula": "Ti3Al", "space_group": "P6_3/mmc", "share_of_atoms": 0.444, "formation_energy_eV_per_atom": -0.296, "structure_is_from": "the Materials Project"}, {"formula": "TiAl", "space_group": "P4/mmm", "share_of_atoms": 0.333, "formation_energy_eV_per_atom": -0.444, "structure_is_from": "the Materials Project"}, {"formula": "V3Al", "space_group": "Fm-3m", "share_of_atoms": 0.222, "formation_energy_eV_per_atom": -0.278, "structure_is_from": "our own calculations"}], "energy_above_that_mixture_meV_per_atom": 1}, "structure": {"cell": {"a": 4.522, "c": 5.421}, "sites": [["Ti", "1a", 0, 0, 0], ["Ti", "2d", "1/3", "2/3", 0.2766], ["V", "1b", 0, 0, 0.5], ["Al", "2d", "1/3", "2/3", 0.7691]], "relaxed_in": "r²SCAN", "before_relaxation": {"source": "a guess, made by putting other elements into another crystal's structure, and relaxing or resizing it with learned potentials", "space_group": "P-3m1", "cell": {"a": 4.491, "c": 5.497}, "sites": [["Ti", "1a", 0, 0, 0], ["Ti", "2d", "1/3", "2/3", 0.3151], ["V", "1b", 0, 0, 0.5], ["Al", "2d", "1/3", "2/3", 0.8027]]}}, "notes_on_the_results": {"notes": ["The magnetic order is undecided, since the lowest states are too close to rank with confidence.", "In its magnetic order, a distortion shifts atoms by up to 0.02 Å, which is averaged out in the structure that is given."]}, "run_times": {"relaxation_and_ground_state": ["The learned potential PET-OMat, first guess at the structure, which DFT may not use (6 atoms): 8 s on 4 vCPUs (AMD EPYC).", "r²SCAN single point, 2 runs (6 atoms, spin-polarised): 11 s (5×5×5 k-mesh) and 27 s (448 k-points, light settings) on 4 vCPUs (Intel Xeon).", "r²SCAN relaxation, 3 runs (spin-polarised): from 18 s (6 atoms, 525 k-points, 8 steps) to 52 s (24 atoms, 144 k-points, 5 steps) on 16 vCPUs (Intel Xeon), summing to 93 s.", "r²SCAN single point, 7 runs: from 7 s (6 atoms, 448 k-points, light settings) to 32 s (6 atoms, 1,152 k-points, spin-polarised) on 4 vCPUs (Intel Xeon), summing to 1.9 min.", "r²SCAN single point, 6 runs (spin-polarised): from 11 s (12 atoms, 256 k-points, light settings) to 32 s (24 atoms, 288 k-points) on 16 vCPUs (Intel Xeon), summing to 1.8 min.", "r²SCAN single point with band energies (24 atoms, 288 k-points, bands at 77 k-points, spin-polarised): 58 s on 16 vCPUs (Intel Xeon).", "Together these used 80 vCPU-minutes."]}}